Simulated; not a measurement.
{"formula": "BaGa3Al4", "space_group": "P4/mmm", "property": "Bader charges", "method": {"name": "r²SCAN, with Bader's analysis of the density", "program": "our DFT code", "known_error": "In our tests on over 100 crystals, our DFT code's and VASP's mean charges of an element differed by 0.01 e in the median, and by about 0.3 e at most, in perchlorates, where our DFT code's match a calculation with all the electrons."}, "notes": ["Sites are numbered by element in the order of the structure's list, and are given only where an element's atoms differ by 0.05 e or more.", "A Bader charge is not an oxidation state: in a salt it's usually smaller, and in an alloy it also counts how the atoms share the space.", "Our own script averages the atoms' charges, and gives any maximum of the density on a bond between two like atoms of a non-metal or metalloid to those atoms.", "Electrons between the atoms, as in an electride, count as an atom's unless the density has a maximum there."], "values": {"mean_charges_e": {"Ba": 1.17, "Ga": -1.49, "Al": 0.82}, "charges_of_unlike_sites_e": {"Ga1": -1.71, "Ga2": -1.37}, "mean_basin_volumes_Å3": {"Ba": 25.8, "Ga": 27.3, "Al": 15.1}}, "structure": {"cell": {"a": 4.577, "c": 8.021}, "sites": [["Ba", "1a", 0, 0, 0], ["Ga", "1b", 0, 0, 0.5], ["Ga", "2h", 0.5, 0.5, 0.1624], ["Al", "4i", 0, 0.5, 0.3301]], "relaxed_in": "r²SCAN", "starting_structure": "a calculated one from the Alexandria database"}, "ground_state": {"method": "r²SCAN", "program": "our DFT code", "energy_above_hull_meV_per_atom": 32, "magnetic_order": "none"}, "run_times": {"this_property": ["Our DFT code, r²SCAN single point with Bader charges (8 atoms, 512 k-points): 20 s on 4 vCPUs (AMD EPYC)."]}}